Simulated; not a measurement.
{"formula": "Tl2VCl5", "space_group": "P4/mmm", "property": "Bader charges", "method": {"name": "r²SCAN+U+rVV10 (U = 1 eV on V), with Bader's analysis of the density", "program": "our DFT code", "known_error": "In our tests on over 100 crystals, our DFT code's and VASP's mean charges of an element differed by 0.01 e in the median, and by about 0.3 e at most, in perchlorates, where our DFT code's match a calculation with all the electrons."}, "notes": ["A Bader charge is not an oxidation state: in a salt it's usually smaller, and in an alloy it also counts how the atoms share the space.", "Our own script averages the atoms' charges, and gives any maximum of the density on a bond between two like atoms of a non-metal or metalloid to those atoms.", "The values leave out spin–orbit coupling.", "The remaining notes are on the crystal's structure and ground state.", "In our tests on five chlorides and bromides, the gap in r²SCAN with a U was up to 1.5 eV too narrow.", "r²SCAN+U+rVV10 can choose the wrong magnetic order, or give one to a crystal that really has none."], "values": {"mean_charges_e": {"Tl": 0.8, "V": 1.77, "Cl": -0.67}, "mean_basin_volumes_Å3": {"Tl": 31.3, "V": 9.1, "Cl": 28.2}}, "structure": {"cell": {"a": 6.849, "c": 4.787}, "sites": [["Tl", "2e", 0, 0.5, 0.5], ["V", "1a", 0, 0, 0], ["Cl", "1b", 0, 0, 0.5], ["Cl", "4j", 0.2437, 0.2437, 0]], "relaxed_in": "r²SCAN+U+rVV10 (U = 1 eV on V)", "starting_structure": "a calculated one, made by putting other elements into a structure from the Materials Project or the Crystallography Open Database and relaxing it with the learned potential PET-OMat"}, "ground_state": {"method": "r²SCAN+U+rVV10", "program": "our DFT code", "energy_above_hull_meV_per_atom": 30, "magnetic_order": "antiferromagnetic"}, "notes_on_the_results": {"notes": ["The basins leave out 5% of the cell, where the density is under 0.001 electrons per bohr³."]}, "run_times": {"this_property": ["Our DFT code, r²SCAN+U+rVV10 single point with Bader charges (16 atoms, 96 k-points, spin-polarised): 34 s on 16 vCPUs (Intel Xeon)."]}}